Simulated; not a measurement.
{"formula": "Sr2ZnF6", "space_group": "P2_1/c", "property": "orbital make-up of the electronic states", "method": {"name": "r²SCAN, with Löwdin's projections of the states", "program": "our DFT code", "known_error": "In our tests on 61 crystals, our DFT code and VASP agreed within 0.05 eV on a centre and 1 point on a share nine times in ten, but another choice of orbitals often changes a share by 10 to 60% of itself, and typically moves a centre by 0.1 eV, or by 0.3 for an early metal's d and 0.7 for a metal's p."}, "notes": ["Our DFT code projects the states on free atoms' orbitals, made orthogonal by Löwdin's method, and our own script averages over energy, so counts and shares are approximate.", "A shell's centre is the mean energy of the middle 80% of its filled states, over all its element's atoms, and its marks are the means around their 10% and 90% points. Its count includes its share of the bonds, so a formally empty shell has one too.", "What a shell has below the lowest energy that is counted, as in the 2s bands of N, O and F, is left out, so its count can be short.", "In our tests against measurement (in arXiv:1505.05245 and arXiv:2007.11150), r²SCAN put the d states of Zn and Cd 1.6 to 3.2 eV too high.", "Energies are from the valence-band top, and states are counted down to −12 eV, or −17 for Zn 3d. A shell may have gaps between its marks, so its centre is a mean and needn't be a level. Weight in a distant band can pull a mark far out, and the centre too.", "The shares of the highest filled and the lowest empty state are means over any states that are degenerate with them. Those within 0.3 eV can differ, since a flatter band nearby can outweigh that state.", "The empty d shell of Sr is projected on for the shares, and not for the counts.", "The d shell of Sr is wide enough to take in part of the neighbours' states, so its weight in the filled states can be too high.", "The remaining notes are on the crystal's structure and ground state.", "The gap of a halide in r²SCAN is typically 25 to 35% too narrow, by our tests."], "caution": "Some of these results are doubtful; see the notes after them.", "values": {"filled_shells": {"Zn 3d": {"electrons_per_atom": 10.0, "centre_eV": -2.89, "lower_mark_eV": -4.1, "upper_mark_eV": -0.4}, "F 2p": {"electrons_per_atom": 5.8, "centre_eV": -2.12, "lower_mark_eV": -3.8, "upper_mark_eV": -1.0}}, "shares_within_0.3_eV_of_the_valence_band_top_percent": {"F 2p": 61, "Zn 3d": 37, "Sr 4d": 1, "the rest": 1}, "shares_within_0.3_eV_of_the_conduction_band_bottom_percent": {"F 2p": 5, "Sr 4d": 1, "the rest": 94}, "shares_of_the_highest_filled_state_percent": {"F 2p": 62, "Zn 3d": 37, "the rest": 1}, "shares_of_the_lowest_empty_state_percent": {"F 2p": 3, "Sr 4d": 1, "the rest": 96}}, "structure": {"cell": {"a": 5.382, "b": 6.508, "c": 9, "beta": 122.34}, "sites": [["Sr", "4e", 0.281, 0.1032, 0.7403], ["Zn", "2a", 0, 0, 0], ["F", "4e", 0.128, 0.0445, 0.2481], ["F", "4e", 0.2017, 0.7148, 0.0631], ["F", "4e", 0.3653, 0.1487, 0.0508]], "relaxed_in": "r²SCAN", "starting_structure": "a calculated one from the Alexandria database"}, "ground_state": {"method": "r²SCAN", "program": "our DFT code", "energy_above_hull_meV_per_atom": 50, "magnetic_order": "none"}, "notes_on_the_results": {"notes": ["The rest of the states lies in shells that aren't named, such as most elements' outer s, or in no orbital, as between the atoms. At the conduction-band bottom it is so large that the named shells are a poor description. Most metals' empty p shells aren't projected on, so their neighbours' counts and shares take in part of that weight."]}, "run_times": {"this_property": ["Our DFT code, r²SCAN single point with density of states, 2 runs (18 atoms, 80 k-points, 792-point k-mesh for the density of states): 27 to 31 s each on 16 vCPUs (AMD EPYC).", "Of these, the runs added for the analysis of the shells (methods run: r²SCAN) used 8.3 vCPU-minutes.", "Of these, the runs added for the analysis of the band edges (methods run: r²SCAN) used 7.2 vCPU-minutes.", "A calculation may also rest on runs that weren't added for it."]}}